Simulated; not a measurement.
{"formula": "Mg4Ag", "space_group": "I4/m", "property": "Bader charges", "method": {"name": "r²SCAN, with Bader's analysis of the density", "program": "our DFT code", "known_error": "In our tests on over 100 crystals, our DFT code's and VASP's mean charges of an element differed by 0.01 e in the median, and by about 0.3 e at most, in perchlorates, where our DFT code's match a calculation with all the electrons."}, "notes": ["A Bader charge is not an oxidation state: in a salt it's usually smaller, and in an alloy it also counts how the atoms share the space.", "Our own script averages the atoms' charges, and gives any maximum of the density on a bond between two like atoms of a non-metal or metalloid to those atoms.", "Electrons between the atoms, as in an electride, count as an atom's unless the density has a maximum there."], "values": {"mean_charges_e": {"Mg": 0.73, "Ag": -2.92}, "mean_basin_volumes_Å3": {"Mg": 14.9, "Ag": 43.4}}, "structure": {"cell": {"a": 7.848, "c": 3.341}, "sites": [["Mg", "8h", 0.219, 0.4156, 0], ["Ag", "2a", 0, 0, 0]], "relaxed_in": "r²SCAN", "starting_structure": "a calculated one from the Alexandria database"}, "ground_state": {"method": "r²SCAN", "program": "our DFT code", "energy_above_hull_meV_per_atom": 34, "magnetic_order": "none"}, "run_times": {"this_property": ["Our DFT code, r²SCAN single point with Bader charges (5 atoms, 1,029 k-points): 19 s on 4 vCPUs (AMD EPYC)."]}}